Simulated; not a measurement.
{"formula": "BaZnGaGe2", "space_group": "I-4m2", "property": "electric field gradients and quadrupole couplings", "method": {"name": "r²SCAN", "program": "dft", "known_error": "In our tests on 74 crystals, 83 quadrupole couplings of various elements lay typically 10% from the measured ones, and within 25% four times in five, though small ones can be far off."}, "notes": ["The gradients are for atoms at rest. Vzz is the tensor's principal value of largest size. A coupling is the size of eQVzz/h, for the isotope's tabulated quadrupole moment Q (Stone, IAEA, INDC(NDS)-0833, 2021)."], "caution": "Some of these results are doubtful; see the notes after them.", "structure": {"cell": {"a": 4.713, "c": 10.085}, "sites": [["Ba", "2a", 0, 0, 0], ["Zn", "2c", 0, 0.5, 0.25], ["Ga", "2d", 0, 0.5, 0.75], ["Ge", "4e", 0, 0, 0.372]], "relaxed_in": "r²SCAN", "starting_structure": "a calculated one from the Alexandria database"}, "values": {"sites": {"Ba": {"Vzz_1e21_V_per_m2": 2.85, "asymmetry": 0.0, "isotope": "137Ba", "quadrupole_coupling_size_MHz": 16.3, "highest_NQR_line_MHz": 8.14}, "Zn": {"Vzz_1e21_V_per_m2": -0.35, "asymmetry": 0.0, "isotope": "67Zn", "quadrupole_coupling_size_MHz": 1.04, "highest_NQR_line_MHz": 0.311}, "Ga": {"Vzz_1e21_V_per_m2": -5.23, "asymmetry": 0.0, "Vzz_axis": "along c", "isotope": "69Ga", "quadrupole_coupling_size_MHz": 21.6, "highest_NQR_line_MHz": 10.8}, "Ge": {"Vzz_1e21_V_per_m2": -6.36, "asymmetry": 0.68, "isotope": "73Ge", "quadrupole_coupling_size_MHz": 30.2, "highest_NQR_line_MHz": 4.83}}}, "ground_state": {"method": "r²SCAN", "program": "dft", "energy_above_hull_meV_per_atom": 65, "magnetic_order": "none"}, "notes_on_the_results": {"notes": ["By Löwdin's projections, Ga's p orbital along the axis of Vzz holds 0.73 electrons, and the two across it 0.65 each on average. These counts move charge from anions to cations, so they compare only between sites with like neighbours, and to about 0.03 electron. In our tests an imbalance of under 0.2 electron followed the gradient poorly.", "At Ba, Zn and Ge, a coarser mesh of k-points may change the gradient by up to a quarter, or by 0.04 × 10²¹ V/m² where it is small."]}, "run_times": {"this_property": ["r²SCAN single point with electric field gradients (5 atoms, 3,888 k-points): 14 s on 16 vCPUs (AMD EPYC).", "r²SCAN single point with electric field gradients (5 atoms, 1,600 k-points): 30 s on 4 vCPUs (AMD EPYC).", "r²SCAN single point (5 atoms, 864 k-points): 25 s on 4 vCPUs (AMD EPYC).", "Together these used 7.4 vCPU-minutes."]}}